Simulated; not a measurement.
{"formula": "KCuS", "space_group": "Pnma", "property": "point defect", "of": {"defect": "Cl on S's site"}, "method": {"name": "DD-RSH-CAM supercell at one k-point, with the atoms held where r²SCAN+rVV10 left them after a search in PBEsol, and corrected for its size", "program": "VASP 6.6.1, with our DFT code for the band gap and the permittivities, and pydefect 0.10.1 for the correction", "known_error": "Seventeen donors' levels were 0.19 eV from measured ones on average, but the six deeper than 0.1 eV were 0.4 off and the worst 1.7."}, "notes": ["Charges from +1 to −1 were calculated, in a supercell of 48 atoms whose images lie 12.1 Å apart. There, at one mean-value k-point, away from Γ, VASP relaxed eleven defect structures with PBEsol, and then, with r²SCAN+rVV10, the best at each charge that the defect held. A relaxation stops, often at its first step in the second functional, once it is predicted to gain under 4 meV more in the first or 8 meV in the second, and that gain is counted. One that runs out of steps may have up to 50 meV left. The size correction (after Kumagai and Oba) uses a static permittivity of 5.1 to 6.7 by axis.", "The remaining notes are on the crystal's structure and ground state.", "A real form can lie above another if it is made at high pressure or temperature. DFT can also misrank two forms, as r²SCAN puts rutile above anatase, and hcp Co above bcc.", "r²SCAN+rVV10 puts Cu's and Ag's filled d levels too high, so such a compound's gap is typically 0.6 to 1.1 eV too narrow, and can close."], "caution": "Some of these results are doubtful; see the notes after them.", "structure": {"cell": {"a": 10.629, "b": 5.224, "c": 6.179}, "sites": [["K", "4c", 0.1556, 0.25, 0.4791], ["Cu", "4a", 0, 0, 0], ["S", "4c", 0.4114, 0.25, 0.7278]], "relaxed_in": "r²SCAN+rVV10", "starting_structure": "a calculated one from the Materials Project"}, "values": {"host_band_gap_eV": 4.66, "stable_charges": [1, -1], "transition_levels": [{"charges": "+1/-1", "above_valence_band_eV": 3.25, "below_conduction_band_eV": 1.41}]}, "ground_state": {"method": "r²SCAN+rVV10", "program": "our DFT code", "energy_above_hull_meV_per_atom": 24, "magnetic_order": "none"}, "notes_on_the_results": {"notes": ["VASP then ran DD-RSH-CAM on three of the defect's structures and on the perfect cell, with the atoms held. Those are the states that were stable in r²SCAN or might become so, and the hybrid hasn't tested any other charge. The valence-band top is the perfect cell's highest level, moved by r²SCAN's step from its k-point to the true top, and the gap of 4.7 eV is DD-RSH-CAM's by our DFT code. DD-RSH-CAM's share of exact exchange falls from 100% at short range to 27% at long range, which is the inverse of the crystal's electronic permittivity, and is half way between at 0.4 Å. In our tests DD-RSH-CAM gives Cu₂O its measured gap, but makes those of CuCl, CuBr and CuI 0.5 to 0.8 eV too wide.", "As the Fermi level rises through the gap, the defect's charge goes from +1 to −1. (+1/−1) lies 3.25 eV above the valence-band top and 1.41 eV below the conduction-band bottom. It takes more than one electron at once (negative U), and there the charge 0 lies 0.19 eV higher.", "Counting from the valence-band top, the study from r²SCAN+rVV10's energies, in HSE06's gap of 2.9 eV, has (+1/−1) at 1.85 eV. That puts (+1/−1) 1.09 eV below HSE06's conduction-band bottom.", "At a charge of +1, it has 2 Cu at 2.19 Å, where S had 2 Cu at 2.14 Å. At a charge of −1, it has 5 K at 2.94 to 3.22 Å and 2 Cu at 3.49 Å, where S had 2 Cu at 2.14 Å and 4 K at 3.12 to 3.16 Å (of which 2 Cu are now 4.15 to 4.19 Å away), and lies 2.0 Å off the site.", "At a charge of −1 it has moved so far that it is really an interstitial beside a vacancy. Only the nearest neighbours are listed, so longer bonds may be left out.", "The remaining notes are on the crystal's structure and ground state.", "Another structure of this formula, one from Alexandria in space group Cmcm, lies 12 meV per atom below the crystal."]}, "run_times": {"this_property": ["Our DFT code, r²SCAN DFPT permittivity and Born charges with their ground state (12 atoms, 48 k-points, further k-points of its own for the field's response): 45 s on 16 vCPUs (AMD EPYC).", "Our DFT code, RPA@r²SCAN dielectric matrix at one q-point with its ground state (12 atoms, 2 k-points, 1,431 empty bands, 150 eV screening cutoff): 36 s on 16 vCPUs (AMD EPYC).", "Our DFT code, DD-RSH-CAM single point (12 atoms, 32 k-points): 96 s on 16 vCPUs (AMD EPYC).", "Our DFT code, DD-RSH-CAM's screened stand-in single point with band energies (12 atoms, 32 k-points, bands at 1 k-point): 96 s on 16 vCPUs (AMD EPYC).", "Our DFT code, r²SCAN single point, 2 runs (12 atoms): 11 s (36 k-points) and 14 s (108 k-points) on 4 vCPUs (AMD EPYC).", "Our DFT code, r²SCAN single point with band energies (12 atoms, 36 k-points, bands at 67 k-points): 7 s on 16 vCPUs (AMD EPYC).", "Our DFT code, r²SCAN single point with band energies (12 atoms, 36 k-points, bands at 15 k-points): 12 s on 4 vCPUs (AMD EPYC).", "Our DFT code, HSE06 single point with band energies (12 atoms, 32 k-points, bands at 1 k-point): 89 s on 16 vCPUs (AMD EPYC).", "Our DFT code, r²SCAN single point with band energies (12 atoms, 64 k-points, bands at 4 k-points): 13 s on 4 vCPUs (AMD EPYC).", "Our DFT code, r²SCAN DFPT Γ-point phonons, permittivity and Born charges with their ground state (12 atoms, 48 k-points, further k-points of its own for the field's response): 76 s on 16 vCPUs (AMD EPYC).", "pydefect, finite-size charge corrections, 12 runs: 2 to 3 s each on 4 vCPUs, summing to 26 s.", "Its runs, timed or not, include those on the perfect crystal, and the semilocal search for the defect's structures."]}}